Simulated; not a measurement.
{"title": "First ligand exchange, on α-cristobalite SiO₂(101) with 4.9 single silanols per nm²: ZrBr₄ binds at O–H and loses Br as HBr", "sort": "first ligand exchange", "process": "Steps of this sort occur in a precursor's half-cycle of atomic layer deposition. These molecules and this surface are one of many combinations that were calculated for comparison, and need not be a working process.", "equation": "O–H* + ZrBr₄ → O–ZrBr₃* + HBr", "notation": "A star marks what is bound to the surface.", "surface": "α-cristobalite SiO₂(101) with 4.9 single silanols per nm²", "molecules": ["ZrBr₄, zirconium tetrabromide", "HBr, hydrogen bromide"], "series": [{"series": "on several surfaces: ZrBr₄ binds at X–H and loses Br as HBr", "what_changes": "the surface", "here": "α-cristobalite SiO₂(101) with 4.9 single silanols per nm²"}, {"series": "on α-cristobalite SiO₂(101) with 4.9 single silanols per nm²: MBr₄ binds at O–H and loses Br as HBr", "what_changes": "the central atom M", "here": "Zr"}, {"series": "on α-cristobalite SiO₂(101) with 4.9 single silanols per nm²: ZrL₄ binds at O–H and loses L as HL", "what_changes": "the ligand L", "here": "Br"}], "method": {"slab": "The slab was cut from the bulk crystal, with two sheets of tetrahedra. Its lowest layers are held at the bulk's places, and their cut bonds are capped with H. Its top was annealed with the learned potential PET-MAD-S 1.6, and r²SCAN+rVV10 then chose among several forms. The cell has r²SCAN+rVV10's own lattice constants. For this record DFT relaxed all but the 40 held atoms of the slab's 112 (Si₃₂H₁₆O₆₄), in a periodic cell of 12.86 by 12.86 Å at 99° (1.63 nm²) that is 25 Å high. Any DFT that went into making the slab beforehand, as for its lattice constants, was done in our DFT code, another plane-wave PAW code.", "dft": "Plane-wave PAW DFT in VASP 6.6.1, with a cutoff of 500 eV, the Γ point alone, Gaussian smearing of 0.01 eV and a dipole correction. Each gas is one molecule in a box, at the same cutoff. The PAW datasets are VASP's Br_GW, H_GW, O_GW_new, Si and Zr_sv_GW, whose projectors are applied in real space on slabs. Structures were converged on r²SCAN+rVV10's own forces, to 0.03 eV/Å unless a doubt says otherwise, by our optimiser, in which a learned potential only chooses the next point. Each energy is then a single point from a fresh start, with its total moment held at a whole number. Where a closed shell on a slab had orbitals that polarise easily, or a narrow gap, a start with opposed moments was tried too, and a triplet if that won, if the gap was narrow or, in r²SCAN+rVV10, if one atom had filled and empty levels close together. A molecule with a small gap was tried at other total moments. Other methods began from r²SCAN+rVV10's moments, and on a slab kept an open shell's total. The lowest state is given, and that search can miss a lower one. The values in HSE06-D3(BJ), rev-vdW-DF2 and RPBE are such single points on r²SCAN+rVV10's structures, and not those methods' own minima or saddles. RPBE has no dispersion term, so can put a state that dispersion binds, as it does a large adsorbed molecule, far too high. Short launches in RPBE start each run, seed its spins, and print the charges of r²SCAN+rVV10's orbitals, which they then hold still. Their energies and forces, of which VASP can warn, aren't used.", "search": "Paths were searched with the potential PET-MAD (PET-MAD-S 1.6, learned from r²SCAN without spin), with D3(BJ) added. From 16 choices of reacting atoms it relaxed 222 poses with the bonds half made, tried to climb from 24 of them to saddles, and drove the bonds from 20 other starts, and found 42 paths, repeats included. The choices were of these sorts: at an OH bonded to one Si, with that group's own hydrogen; at an OH bonded to one Si, with the proton of a neighbour, an OH bonded to one Si; at an OH bonded to one Si, with that group's own hydrogen, from a start that also touches an OH bonded to one Si. A second learned potential made 147 further searches for saddles and relaxed 200 poses of the adsorbed gas. The path that is given began as the second potential's proposal. 8 of the lowest paths were then tried in DFT. Each saddle has a negative curvature in DFT, and was followed down on both sides. A lower path, or another reaction altogether, may exist. Any barrier between the gas and the path's start wasn't searched for in DFT.", "clusters": "A value “on a cluster” is the slab's in HSE06-D3(BJ), plus the named method's less HSE06-D3(BJ)'s on H12Br4O3Si3Zr, which is cut from each structure around the reacting atoms, with H on its 9 cut bonds. A gas is its own cluster. Those runs are PySCF's, all-electron and scalar-relativistic (X2C), with density fitting and no counterpoise correction. The functionals are in x2c-TZVPPall with added diffuse functions, and the VV10 and rVV10 terms are evaluated on densities that were converged without them. Whatever the cluster leaves out, such as most of a molecule's binding by dispersion, stays the hybrid's. As a test of the cut, the change from r²SCAN+rVV10 to HSE06-D3(BJ) in the reaction energy differs by 0.19 eV between cluster and slab, or 46% of that value. In six other cases, ωB97M-V's values on a cluster lay a mean 0.07 eV (6%) from its values on the whole slab in our DFT code, mostly binding more, and 0.19 eV (25%) for one adsorption.", "zero_point_terms": "They are harmonic, from the vibrations of 11 atoms at and around the reacting bonds, with all the others held. Each is for r²SCAN+rVV10's own states, and needn't suit a method whose value is between others. DFT's are from central differences of 0.03 Å, which soften the turning of an X–H, so that a free H₂'s or HF's reads up to about 200i cm⁻¹. "}, "known_errors": ["This sort of step missed our check against measurements. Against 4 measured apparent activation energies, of silanes with silica's OH and of water with Al–CH₃, with zero-point terms added, r²SCAN+rVV10 was off by 0.27 eV on average (31% of their mean size), and too low in 2. On the same structures the error was 0.26 eV (30%) in HSE06-D3(BJ), 0.28 eV (33%) in rev-vdW-DF2, 0.48 eV (56%) in RPBE. Of 5 differences over 0.3 eV between those cases, r²SCAN+rVV10 had the right sign in 3, and was off by 0.45 eV (55%) on average. One reference was measured in supercritical CO₂, and one is our slope through two measured rates. No barrier of a metal precursor, or on a nitride, was checked. As a rough test of energies, one molecule's ligand exchanges in r²SCAN+rVV10 released this share of a whole cycle's measured heat, which includes the film's condensation: 72% for Al₂O₃. These checks, and any counts of repeated searches, are from calculations in our DFT code, another code. On our DFT code's structures for 81 cases, VASP's barriers and energies differed from that code's by a mean 0.016 eV in r²SCAN+rVV10 (1.4% of their mean size), by 0.009 eV or less in HSE06-D3(BJ) and RPBE (under 1%), and by 0.031 eV in rev-vdW-DF2 (3%). In the 38 quickest of 64 cases that were repeated whole, r²SCAN+rVV10's values differed by a median 0.013 eV (1%). But three of those searches ended with another path or site, and had values up to fourfold, or 1.5 eV, apart.", "In 97 random steps of this kind, searched with one potential, a second search with twice the tries found a path more than 0.1 eV lower, or one with no barrier, in 16, where barriers averaged 0.9 eV. Three slower ones hadn't ended, and neither search can find a mechanism that wasn't among its routes.", "In our DFT code, a finer k-mesh moved barriers and reaction energies by under 0.01 eV on average (under 1%), and by 0.17 eV at most.", "Energies are electronic ones, extrapolated to no smearing, with no zero-point, thermal or entropy terms and no spin–orbit coupling. They hold for this slab and coverage, and the slab's size wasn't varied for this case."], "reacting_bonds": {"site_and_mechanism": "at an OH bonded to one Si, with the proton of a neighbour, an OH bonded to one Si", "bonds_to_form": ["H109–Br115", "Zr113–O98"], "bonds_to_break": ["O105–H109"], "pairs_that_the_search_drew_together": ["H102–O105"], "bonds_free_to_break_or_stay": ["Zr113–Br115", "O98–H102"]}, "outcome": "Two saddles were found on the path.", "values": [{"quantity": "barrier", "definition": "The energy of saddle 1 less that of the adsorbed complex. It's the path's largest rise from a minimum to a later saddle. The path itself starts 0.21 eV above the latter, and no barrier between those two was calculated.", "eV": null}, {"quantity": "saddle's energy from the gas", "definition": "The energy of saddle 1 less that of the reactants apart. It's negative where the saddle lies below the gas's level.", "eV": null}, {"quantity": "reverse barrier", "definition": "The energy of saddle 1 less that of intermediate 1. It's the largest such rise on the way back from the path's end.", "eV": null}, {"quantity": "largest rise", "definition": "Each method's own largest rise from one state to a later one, between the reactants and the products, among the states that it calculated. In r²SCAN+rVV10 it's from the adsorbed complex to saddle 1.", "eV": null}, {"quantity": "adsorption energy", "definition": "The energy of the adsorbed complex less that of the reactants apart. It's negative where the gas binds, before it reacts. Places near the reacting sites were searched, and DFT also began from the lowest pose of a separate search over the whole face.", "eV": {"r²SCAN+rVV10": -1.1, "HSE06-D3(BJ)": -1.23, "rev-vdW-DF2": -0.92, "RPBE": 0.35, "ωB97M-V on a cluster": -1.34}, "agreement": "The slab's 3 methods with dispersion agree on the sign, and span 0.31 eV, or 28% of r²SCAN+rVV10's value. RPBE, without dispersion, has the opposite sign to r²SCAN+rVV10.", "zero_point_term_to_add_eV": {"r²SCAN+rVV10": 0.03}}, {"quantity": "reaction energy", "definition": "The energy of the products apart less that of the reactants apart. It's negative where the step releases energy. The surface after was relaxed from this path's end, and may not be in its lowest form.", "eV": {"r²SCAN+rVV10": -0.43, "HSE06-D3(BJ)": -0.6, "rev-vdW-DF2": -0.34, "RPBE": 0.28, "ωB97M-V on a cluster": -0.73}, "agreement": "The slab's 3 methods with dispersion agree on the sign, and span 0.26 eV, or 60% of r²SCAN+rVV10's value. RPBE, without dispersion, has the opposite sign to r²SCAN+rVV10.", "zero_point_term_to_add_eV": {"r²SCAN+rVV10": -0.13}}, {"quantity": "reaction energy to the lowest product found", "definition": "The same equation's energy, to the lowest product of a separate search over sites and conformers, which a learned potential proposed and DFT relaxed. No path to that product was calculated. This case's series take this value. Its route or site, before it relaxed: at an OH bonded to one Si, with that group's own hydrogen. In it O98 is bonded to Si74 and Zr113; Zr113 is bonded to O98, O105, Br116, Br117 and Br115.", "eV": {"r²SCAN+rVV10": -0.58, "HSE06-D3(BJ)": -0.72, "rev-vdW-DF2": -0.49, "RPBE": 0.25}, "agreement": "The slab's 3 methods with dispersion agree on the sign, and span 0.23 eV, or 40% of r²SCAN+rVV10's value. RPBE, without dispersion, has the opposite sign to r²SCAN+rVV10."}, {"quantity": "reaction energy before anything leaves", "definition": "The energy of the path's end less that of the reactants apart.", "eV": {"r²SCAN+rVV10": -0.71, "HSE06-D3(BJ)": -0.93, "RPBE": 0.39, "ωB97M-V on a cluster": -0.9}, "zero_point_term_to_add_eV": {"r²SCAN+rVV10": -0.08}}, {"quantity": "desorption energy of what leaves", "definition": "The energy of the products apart less that of the path's end. It includes the surface's relaxation afterwards, and no barrier to it was searched for.", "eV": {"r²SCAN+rVV10": 0.28, "HSE06-D3(BJ)": 0.33, "rev-vdW-DF2": 0.28, "RPBE": -0.11, "ωB97M-V on a cluster": 0.17}, "agreement": "The slab's 3 methods with dispersion agree on the sign, and span 0.05 eV, or 18% of r²SCAN+rVV10's value. RPBE, without dispersion, has the opposite sign to r²SCAN+rVV10.", "zero_point_term_to_add_eV": {"r²SCAN+rVV10": -0.06}}], "notes": ["DFT's first path began with a bond already parted or formed, and the way there raised its top to -0.36 eV from the reactants apart in r²SCAN+rVV10. It then tried the proposed paths that start whole and whose saddles lay below that. That gave no path, so this record gives the first.", "No rate is given, since the barrier or the vibrations that were calculated don't support one.", "HSE06-D3(BJ)'s exact exchange is on VASP's coarser grid (PRECFOCK = Fast). "], "states": {"about": "All of these are r²SCAN+rVV10's, unless a key names another method. An atom's number is its place in the cell, and a bonded neighbour is any atom within about 1.3 times the sum of the covalent radii, which at a saddle can be a mere contact. Energies count from the surface before the step, with any arriving gas far away. An imaginary wavenumber is from DFT's curvature along a direction that the optimiser's model gave, so its size is roughly a lower limit. Stiff vibrations are the harmonic ones above 1300 cm⁻¹, of the atoms around the reacting bonds alone. A slab's gap and edges are those of the whole thin slab at its k-points, surface states and underside included, so they aren't the material's own. Where a molecule has no bound empty level, its LUMO is a state of its box. The dipole is the whole cell's, and is positive where its positive end is on top. Bader's charges are from VASP's smooth valence density, in basins that critic2 found, and in tests lay up to 0.23 e from those of our DFT code (about 6% of Si's, and 10% of H's). ", "in_order": [{"state": "the surface before the step", "is": "a minimum", "lengths_Å": {"O105–H109": 0.96, "H102–O105": 2.31, "O98–H102": 0.97}, "stiff_vibrations_per_cm": [3705, 3773], "bonded_neighbours_Å": {"O98": "H102 0.97, Si74 1.63", "H102": "O98 0.97", "O105": "H109 0.96, Si81 1.63", "H109": "O105 0.96"}, "bader_charges_e": {"O98": -1.49, "H102": 0.69, "O105": -1.47, "H109": 0.68}, "gap_eV": {"r²SCAN+rVV10": 6.71, "HSE06-D3(BJ)": 7.75}, "band_edges_from_the_vacuum_eV": {"r²SCAN+rVV10": {"highest_filled": -8.31, "lowest_empty": -1.59}, "HSE06-D3(BJ)": {"highest_filled": -9.19, "lowest_empty": -1.44}}, "dipole_e_Å": -0.1}, {"state": "the arriving gas", "is": "a molecule of ZrBr₄", "lengths_Å": {"Zr113–Br115": 2.47}, "bonded_neighbours_Å": {"Zr113": "Br116 2.47, Br115 2.47, Br117 2.47, Br114 2.47", "Br115": "Zr113 2.47"}, "bader_charges_e": {"Zr113": 2.16, "Br115": -0.54}, "homo_lumo_gap_eV": {"r²SCAN+rVV10": 4.49, "HSE06-D3(BJ)": 5.25}}, {"state": "the adsorbed complex", "is": "a minimum off the path, the lowest that was found with the gas whole, which may lie at another site", "energy_eV": -1.1, "lengths_Å": {"Zr113–Br115": 2.54, "Zr113–O105": 2.3, "Zr113–O98": 2.53}, "stiff_vibrations_per_cm": [3363, 3621], "bonded_neighbours_Å": {"O98": "H102 0.97, Si74 1.67, Zr113 2.53", "O105": "H109 0.99, Si81 1.69, Zr113 2.30", "Zr113": "O105 2.30, O98 2.53, Br116 2.47, Br115 2.54, Br117 2.59, Br114 2.60", "Br115": "Zr113 2.54"}, "bader_charges_e": {"O98": -1.5, "O105": -1.5, "Zr113": 2.32, "Br115": -0.57, "sum over the atoms from the gas": 0.03}, "gap_eV": {"r²SCAN+rVV10": 3.63, "HSE06-D3(BJ)": 4.42}, "dipole_e_Å": -0.65, "other_bonds_since_the_reactants": "O105–Zr113 formed"}, {"state": "the path's start", "is": "a minimum", "energy_eV": -0.9, "lengths_Å": {"H109–Br115": 6.27, "Zr113–O98": 2.39, "O105–H109": 0.97, "H102–O105": 2.01, "Zr113–Br115": 2.48, "O98–H102": 0.99}}, {"state": "saddle 1", "is": "a saddle", "lengths_Å": {"H109–Br115": 4.4, "Zr113–O98": 2.09, "O105–H109": 0.99, "H102–O105": 1.12, "Zr113–Br115": 2.5, "O98–H102": 1.4}, "angles_deg": {"O105–H109–Br115": 89, "Zr113–Br115–H109": 67, "Br115–Zr113–O98": 118, "H102–O98–Zr113": 110}, "imaginary_wavenumber_per_cm": 323, "stiff_vibrations_per_cm": [1416, 1610, 3415], "bonded_neighbours_Å": {"O98": "Si74 1.66, Zr113 2.09", "H102": "O105 1.12", "O105": "H109 0.99, H102 1.12, Si81 1.73", "H109": "O105 0.99", "Zr113": "O98 2.09, Br115 2.50, Br114 2.53, Br117 2.57, Br116 2.63", "Br115": "Zr113 2.50"}, "bader_charges_e": {"O98": -1.48, "H102": 0.68, "O105": -1.44, "H109": 0.71, "Zr113": 2.3, "Br115": -0.56}, "gap_eV": {"r²SCAN+rVV10": 3.67, "HSE06-D3(BJ)": 4.44}, "dipole_e_Å": -0.66}, {"state": "intermediate 1", "is": "a minimum", "energy_eV": -0.97, "lengths_Å": {"H109–Br115": 3.2, "Zr113–O98": 1.92, "O105–H109": 0.99, "H102–O105": 1.06, "Zr113–Br115": 2.58, "O98–H102": 3.28}, "stiff_vibrations_per_cm": [1530, 2180, 3381], "bonded_neighbours_Å": {"O98": "Si74 1.62, Zr113 1.92", "H102": "O105 1.06", "O105": "H109 0.99, H102 1.06, Si81 1.72", "H109": "O105 0.99", "Zr113": "O98 1.92, Br114 2.53, Br117 2.55, Br115 2.58, Br116 2.79", "Br115": "Zr113 2.58"}, "bader_charges_e": {"O98": -1.43, "H102": 0.63, "O105": -1.46, "H109": 0.74, "Zr113": 2.34, "Br115": -0.63}, "gap_eV": {"r²SCAN+rVV10": 3.81, "HSE06-D3(BJ)": 4.6}, "dipole_e_Å": -0.54}, {"state": "saddle 2", "is": "a saddle", "energy_eV": -0.71, "lengths_Å": {"H109–Br115": 1.56, "Zr113–O98": 1.91, "O105–H109": 1.42, "H102–O105": 0.98, "Zr113–Br115": 2.82, "O98–H102": 3.9}, "angles_deg": {"O105–H109–Br115": 166, "Zr113–Br115–H109": 95, "Br115–Zr113–O98": 87, "H102–O98–Zr113": 73}, "stiff_vibrations_per_cm": [1309, 3550], "bonded_neighbours_Å": {"O98": "Si74 1.63, Zr113 1.91", "H102": "O105 0.98", "O105": "H102 0.98, Si81 1.66", "H109": "Br115 1.56", "Zr113": "O98 1.91, Br117 2.51, Br114 2.54, Br116 2.61, Br115 2.82", "Br115": "H109 1.56, Zr113 2.82"}, "bader_charges_e": {"O98": -1.42, "H102": 0.67, "O105": -1.42, "H109": 0.4, "Zr113": 2.34, "Br115": -0.38}, "gap_eV": {"r²SCAN+rVV10": 3.84, "HSE06-D3(BJ)": 4.63}, "dipole_e_Å": -0.28}, {"state": "the path's end", "is": "a minimum", "energy_eV": -0.71, "lengths_Å": {"H109–Br115": 1.51, "Zr113–O98": 1.9, "O105–H109": 1.56, "H102–O105": 0.97, "Zr113–Br115": 2.86, "O98–H102": 3.89}, "stiff_vibrations_per_cm": [1711, 3616], "bonded_neighbours_Å": {"O98": "Si74 1.63, Zr113 1.90", "H102": "O105 0.97", "O105": "H102 0.97, Si81 1.65", "H109": "Br115 1.51", "Zr113": "O98 1.90, Br117 2.52, Br114 2.53, Br116 2.59, Br115 2.86", "Br115": "H109 1.51, Zr113 2.86"}, "bader_charges_e": {"O98": -1.41, "H102": 0.67, "O105": -1.44, "H109": 0.35, "Zr113": 2.34, "Br115": -0.32}, "gap_eV": {"r²SCAN+rVV10": 3.89, "HSE06-D3(BJ)": 4.69}, "dipole_e_Å": -0.22}, {"state": "the surface after the step", "is": "a minimum", "lengths_Å": {"Zr113–O98": 1.92, "H102–O105": 0.96, "O98–H102": 3.93}, "stiff_vibrations_per_cm": [3760], "bonded_neighbours_Å": {"O98": "Si74 1.63, Zr113 1.92", "H102": "O105 0.96", "O105": "H102 0.96, Si81 1.62", "Zr113": "O98 1.92, O106 2.47, Br117 2.48, Br114 2.53, Br116 2.60"}, "bader_charges_e": {"O98": -1.42, "H102": 0.66, "O105": -1.47, "Zr113": 2.38}, "gap_eV": {"r²SCAN+rVV10": 4.03, "HSE06-D3(BJ)": 4.84}, "band_edges_from_the_vacuum_eV": {"r²SCAN+rVV10": {"highest_filled": -7.65, "lowest_empty": -3.63}, "HSE06-D3(BJ)": {"highest_filled": -8.17, "lowest_empty": -3.33}}, "dipole_e_Å": -0.32, "other_bonds_since_the_reactants": "O106–Zr113 formed"}, {"state": "the leaving gas", "is": "a molecule of HBr", "lengths_Å": {"H109–Br115": 1.42}, "stiff_vibrations_per_cm": [2646], "bonded_neighbours_Å": {"H109": "Br115 1.42", "Br115": "H109 1.42"}, "bader_charges_e": {"H109": 0.13, "Br115": -0.13}, "homo_lumo_gap_eV": {"r²SCAN+rVV10": 6.78, "HSE06-D3(BJ)": 7.31}}]}, "structures": {"about": "Positions in Å of the reacting groups and the atoms that hold them, with the vacuum along +z. The slab is periodic in its plane, so two bonded atoms may be printed a cell apart. The minima and saddles are r²SCAN+rVV10's.", "the path's start": "Si74 1.20 10.66 12.40; Si81 4.99 12.27 12.70; O98 1.59 11.24 13.92; H102 2.56 11.41 13.99; O105 4.57 11.45 14.05; H109 4.91 10.55 14.18; Zr113 1.00 10.97 16.22; Br114 -1.34 11.51 15.48; Br115 0.51 10.70 18.64; Br116 2.63 12.88 16.47; Br117 1.91 8.67 15.82", "saddle 1": "Si74 1.33 10.60 12.41; Si81 5.01 12.25 12.60; O98 1.87 11.11 13.89; H102 3.26 11.28 13.94; O105 4.38 11.30 13.91; H109 4.69 10.37 13.96; Zr113 1.09 11.16 15.83; Br114 -0.91 12.60 16.38; Br115 2.29 9.87 17.61; Br116 2.78 13.14 16.18; Br117 -0.38 9.13 15.24", "saddle 2": "Si74 1.17 10.56 12.35; Si81 5.12 12.30 12.76; O98 1.14 11.16 13.87; H102 4.69 12.31 14.98; O105 4.95 11.67 14.29; H109 4.26 10.55 14.84; Zr113 1.13 11.26 15.77; Br114 -0.87 12.72 16.29; Br115 3.40 9.57 15.70; Br116 2.87 13.05 16.50; Br117 0.15 9.21 16.85", "the path's end": "Si74 1.16 10.56 12.36; Si81 5.12 12.30 12.77; O98 1.13 11.15 13.88; H102 4.69 12.27 14.98; O105 4.94 11.64 14.28; H109 4.20 10.41 14.88; Zr113 1.08 11.25 15.78; Br114 -0.94 12.70 16.26; Br115 3.34 9.50 15.73; Br116 2.83 13.00 16.55; Br117 0.12 9.21 16.89"}, "run_times": ["search for the step's paths with the learned potential PET-MAD and D3(BJ) (117 atoms): 6,419 s on 16 vCPUs (AMD EPYC).", "first guesses at the step's saddles with the learned potential PET-MAD and D3(BJ) (117 atoms): 316 s on 16 vCPUs (AMD EPYC).", "searches for saddles and their ends with a learned potential, and not DFT, 3 runs (117 atoms): 14 to 185 s each on one shared H100.", "relaxations with a learned potential, and not DFT, 2 runs (115 to 117 atoms): 27 to 65 s each on one shared H100.", "checks of the proposed structures with the learned potential PET-MAD and D3(BJ), 2 runs (117 atoms): 38 to 379 s each on 8 vCPUs (AMD EPYC).", "search for the lowest product with the learned potential PET-MAD and D3(BJ) (117 atoms): 573 s on 16 vCPUs (AMD EPYC).", "single points of a molecule or a capped cluster in HSE06-D3(BJ), ωB97M-V, r²SCAN+rVV10, in a triple-zeta basis, in PySCF, 3 runs (2 to 18 atoms): 11 to 88 s each on 8 vCPUs (AMD EPYC).", "single points of a molecule or a capped cluster in HSE06-D3(BJ), ωB97M-V, r²SCAN+rVV10, in a triple-zeta basis, in PySCF, 6 runs (21 to 23 atoms): 318 to 767 s each on 16 vCPUs (AMD EPYC)."]}